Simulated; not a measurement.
{"formula": "SrMg2Al2", "space_group": "I4/mmm", "property": "plasma frequency and Fermi velocity", "method": {"name": "r²SCAN", "program": "The DFT code and BoltzTraP2 26.3.1", "known_error": "In our tests on 28 metals, its plasma frequencies missed the measured ones by 13% in the median and were mostly too high, most of all in the magnets Fe and FeSn, at 1.7 and 2.6 times the measured."}, "notes": ["BoltzTraP2 interpolated the bands from 387 irreducible k-points. The sums over the Fermi surface are at 300 K, without spin–orbit coupling. The plasma frequency is Drude's, unscreened. All electrons are taken to have one mean free path λ, which isn't calculated. Correlations that make electrons heavier are left out."], "structure": {"cell": {"a": 4.617, "c": 12.09}, "sites": [["Sr", "2a", 0, 0, 0], ["Mg", "4d", 0, 0.5, 0.25], ["Al", "4e", 0, 0, 0.3931]], "relaxed_in": "r²SCAN", "starting_structure": "a calculated one from the Open Quantum Materials Database"}, "values": {"plasma_frequency_eV": 4.87, "rms_fermi_velocity_1e5_m_per_s": 6.83, "resistivity_times_mean_free_path_1e-16_ohm_m2": 15.0, "lowest_plasma_frequency_eV": 4.63, "highest_plasma_frequency_eV": 5.33, "resistivity_times_mean_free_path_along_best_axis_1e-16_ohm_m2": 12.3, "resistivity_times_mean_free_path_along_worst_axis_1e-16_ohm_m2": 16.9}, "ground_state": {"method": "r²SCAN", "program": "dft", "energy_above_hull_meV_per_atom": 30, "magnetic_order": "none"}, "notes_on_the_results": {"notes": ["The plasma frequency is 4.63 eV in the ab plane and 5.33 along c, with a root mean square of 4.87. On their own k-mesh, these sums have 0.50 states per eV and atom at the Fermi level.", "The resistivity times λ is 16.9 × 10⁻¹⁶ Ω m² in the ab plane and 12.3 along c, with a harmonic mean of 15.0."]}, "run_times": {"this_property": ["r²SCAN single point with band energies, 4 runs (5 atoms, 400 k-points): from 8 s (bands at 65 k-points) to 17 s (bands at 320 k-points) on 4 vCPUs (AMD EPYC), summing to 52 s.", "r²SCAN single point with band energies (5 atoms, 400 k-points, bands at 387 k-points): 4 s on 16 vCPUs (Intel Xeon).", "BoltzTraP2, band interpolation and Boltzmann transport, 3 runs (5 atoms, 5 bands): from 8 s (153 irreducible k-points) to 9 s (65 irreducible k-points) on 4 vCPUs (AMD EPYC), summing to 25 s.", "Together these used 6.2 vCPU-minutes."]}}